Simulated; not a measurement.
{"material": "amorphous Ba₄₅Te₅₅ oxide", "nominal_atomic_percent": {"Ba": 17.65, "O": 60.78, "Te": 21.57}, "how_its_cells_were_made": "The learned potential PET-MAD-S 1.6 cooled 6 melts of about 102 atoms (starting temperature 3600 to 3900 K) at 78 to 86 K/ps, with its pressure corrected to DFT's, to 45% of their starting temperature, and then to 300 K in a few ps. VASP, in r²SCAN+rVV10 without spin, then relaxed each glass's atoms and volume at 0 K. Springs kept the hot anions from pairing. So fast a quench leaves more disorder than a real glass has, and the composition may really crystallise or unmix.", "cell": "Number 3 of 6. One cell's values scatter about the glass's.", "atoms_in_the_cell": {"Ba": 18, "O": 62, "Te": 22}, "structure": {"method": "A learned potential's quench, last relaxed in r²SCAN+rVV10 by our DFT code.", "cubic_cell_side_angstrom": 12.513, "positions_angstrom": {"Ba": [[0.98, 5.53, 2.61], [9.48, 0.82, 10.45], [6.74, 2.37, 7.6], [8.17, 6.66, 8.19], [10.94, 9.77, 8.59], [5.09, 12.33, 9.9], [7.65, 0.88, 4.24], [1.64, 9.9, 11.04], [5.04, 3.71, 1.77], [0.38, 6.47, 7.46], [3.49, 7.54, 5.31], [0.13, 1.0, 3.17], [2.51, 10.35, 2.67], [7.19, 9.07, 3.58], [5.97, 12.17, 1.17], [5.37, 8.28, 10.92], [1.23, 0.83, 7.36], [10.74, 3.79, 5.24]], "O": [[7.57, 4.49, 6.42], [3.62, 11.91, 7.52], [8.04, 8.19, 10.99], [2.96, 6.75, 7.9], [5.37, 7.15, 3.5], [0.38, 2.34, 9.65], [0.54, 10.0, 0.86], [11.51, 6.46, 4.06], [7.06, 1.82, 10.46], [11.08, 8.79, 11.75], [4.98, 5.5, 6.13], [4.78, 11.43, 3.89], [2.78, 7.69, 2.72], [8.2, 11.29, 2.56], [7.82, 4.77, 1.48], [7.26, 2.1, 1.63], [7.3, 7.12, 5.53], [12.11, 10.52, 3.57], [3.83, 9.97, 9.5], [8.77, 3.32, 3.6], [0.1, 7.19, 0.82], [1.3, 10.48, 8.31], [1.78, 5.57, 5.4], [4.96, 9.2, 1.66], [11.0, 0.16, 8.25], [11.57, 1.07, 5.64], [8.74, 0.02, 0.21], [5.54, 1.01, 5.85], [8.21, 7.65, 1.57], [7.62, 10.97, 5.51], [10.47, 7.24, 9.29], [1.5, 11.96, 4.96], [2.66, 0.95, 9.92], [5.6, 7.15, 8.55], [2.91, 5.07, 0.51], [11.92, 3.43, 1.73], [8.55, 9.41, 7.65], [7.47, 12.16, 8.15], [2.62, 3.05, 8.0], [9.92, 0.94, 2.7], [3.44, 11.57, 12.3], [3.31, 4.3, 3.52], [2.98, 7.78, 11.99], [5.21, 1.53, 3.22], [6.69, 10.64, 11.42], [6.96, 4.43, 9.55], [9.36, 10.74, 10.34], [0.93, 3.12, 4.51], [4.39, 1.64, 0.07], [4.71, 2.76, 9.7], [6.32, 6.27, 12.4], [0.45, 7.74, 10.05], [12.14, 3.86, 7.41], [10.71, 3.14, 11.49], [11.85, 0.93, 0.36], [12.34, 5.1, 9.82], [10.14, 6.17, 6.39], [9.13, 1.8, 6.64], [3.99, 5.7, 10.43], [1.62, 9.25, 5.17], [2.55, 0.5, 2.02], [11.52, 8.5, 6.18]], "Te": [[8.42, 9.9, 11.71], [0.28, 10.54, 5.31], [11.52, 3.54, 9.14], [7.12, 10.54, 7.24], [8.12, 6.34, 0.28], [2.6, 2.8, 9.82], [6.62, 5.44, 5.12], [4.44, 7.41, 1.87], [2.72, 0.76, 0.18], [3.08, 10.16, 7.78], [10.36, 7.49, 5.09], [8.83, 3.08, 1.77], [11.69, 8.77, 1.1], [12.23, 2.73, 0.02], [2.43, 6.06, 11.53], [4.25, 0.6, 4.54], [10.17, 0.25, 6.56], [6.13, 3.4, 10.84], [2.52, 3.87, 5.16], [4.44, 5.73, 8.34], [9.73, 11.91, 1.65], [11.49, 6.9, 10.81]]}}, "density": {"method": "The volume that VASP's r²SCAN+rVV10 gave after the learned potential's quench.", "known_error": "It was 4% from the measured density (root mean square) in 45 oxide glasses and dense films.", "g_per_cm3": 5.31}, "thermal_conductivity": {"method": "Calculated by the harmonic theory of Allen and Feldman, in r²SCAN+rVV10 without spin, by our plane-wave PAW DFT code. That relaxed the cell's atoms again at its volume, to 0.003 eV/Å, and found its force constants by perturbation theory, at 500 eV and Γ. They were interpolated to 4×4×4 wavevectors, with the long-ranged forces of the Born charges. A mode's diffusivity sums its couplings to the others by the heat flux, and we gave that sum's delta function a Gaussian's standard deviation of 0.62 meV, which is four spacings of the lower half of the modes. The modes have Bose–Einstein statistics, and the structure is frozen at every temperature. Anharmonicity, the long free paths of sound waves, any electrons' heat and a film's interfaces are left out.", "known_error": "It usually reads low, and it failed its check on films. For about 55 bulk oxide glasses at room temperature, it gave a median 0.8 of the measured value, and 0.65 to 1.1 for eight in ten. About a quarter of those were measured as diffusivities, which we multiplied by our own heat capacities. For 19 oxide and nitride films the median was 0.8 too, but that range was 0.5 to 1.6, and it predicted the changes between one laboratory's films no better than assuming none. In–Zn and In–Ga–Zn oxides read 0.45 to 0.75, and no oxide of Hf or Zr could be checked. Other temperatures are nearly unchecked, and the cold values can be much lower still, as Si₃N₄'s was at 100 K.", "cautions": ["Some of these results are doubtful; see the notes after them."], "at_300_k_w_per_m_k": 0.386, "along_x_y_and_z_at_300_k_w_per_m_k": [0.368, 0.392, 0.399], "by_temperature_w_per_m_k": {"100 K": 0.285, "150 K": 0.328, "200 K": 0.354, "250 K": 0.373, "300 K": 0.386, "400 K": 0.404, "500 K": 0.414, "600 K": 0.42}, "notes_on_the_results": {"cautions": ["In this cell, some interpolated modes away from Γ are imaginary, and are left out."]}}, "dielectric_response": {"method": "Perturbation theory in r²SCAN+rVV10 by our DFT code, on a shifted 2×2×2 mesh, with the ions' part from the harmonic modes at Γ. One soft mode can dominate that part in a cell.", "known_error": "These weren't themselves checked against measurements. In 356 oxide cells both constants were a median 2% above those of a method in VASP, whose static constant erred by about 25% against measured oxides. That one was 1.6 to 1.8 times too high for five of nine films with much La or Zr, and only 0.4 to 0.6 of the four highest measured constants, those of Nb₂O₅, SrTa₂O₆, LaLuO₃ and a bismuth borate.", "electronic_dielectric_constant": 3.56, "static_dielectric_constant": 16.5, "mean_born_charges_e": {"Ba": 2.8, "O": -1.9, "Te": 3.06}}, "run_times": ["r²SCAN+rVV10 relaxation, perturbation theory with a field and Allen–Feldman sums in our DFT code (102 atoms): 999 s on 16 vCPUs (AMD EPYC)."]}